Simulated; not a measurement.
{"formula": "C4H3FN2O2", "space_group": "P2_1/c", "property": "spin–orbit splittings at the band edges", "method": {"name": "r²SCAN with spin–orbit coupling", "program": "dft", "known_error": "In our tests on 11 semiconductors with no atom heavier than tellurium, r²SCAN's split-off energies were typically 5% under the measured ones (in Carrier and Wei, arXiv:cond-mat/0403409), while its gaps are usually too narrow, and its spin splittings have had only one test against measurement (Sakano et al., arXiv:1205.3005)."}, "notes": ["The bands, and so the gap, were made self-consistent with spin–orbit coupling, with no atom moved.", "The crystal has an inversion, which with time reversal keeps every level twofold, so no band's spins are split.", "Coordinates of k are in the reciprocal axes of the conventional cell.", "The remaining notes are on the crystal's structure and ground state.", "In a crystal of molecules, the gap in r²SCAN+rVV10 was typically 35 to 45% narrower than by G₀W₀ in our tests."], "values": {"r²SCAN_gap_without_the_coupling_eV": 3.51, "r²SCAN_gap_with_the_coupling_eV": 3.51, "valence_top_at": "near k = (0.11, 0, 0.19)", "conduction_bottom_at": "near k = (0.5, 0, −0.17)", "valence_spin_splitting_meV": 0, "valence_spin_splitting_coefficient_α_eV_Å": 0, "conduction_spin_splitting_meV": 0, "conduction_spin_splitting_coefficient_α_eV_Å": 0}, "structure": {"cell": {"a": 4.853, "b": 14.868, "c": 6.427, "beta": 106.58}, "sites": [["C", "4e", 0.0944, 0.1823, 0.4029], ["C", "4e", 0.1088, 0.0266, 0.3113], ["C", "4e", 0.1739, 0.6904, 0.233], ["C", "4e", 0.3244, 0.6155, 0.3543], ["H", "4e", 0.2107, 0.2387, 0.4937], ["H", "4e", 0.2619, 0.0204, 0.901], ["H", "4e", 0.4335, 0.0918, 0.5286], ["O", "4e", 0.2328, 0.5463, 0.8252], ["O", "4e", 0.4265, 0.1183, 0.0249], ["N", "4e", 0.1656, 0.5373, 0.3216], ["N", "4e", 0.2294, 0.1012, 0.4264], ["F", "4e", 0.3143, 0.731, 0.7562]], "relaxed_in": "r²SCAN+rVV10", "starting_structure": "a measured one from the Crystallography Open Database"}, "ground_state": {"method": "r²SCAN+rVV10", "program": "dft", "energy_above_hull_meV_per_atom": 178, "magnetic_order": "none"}, "notes_on_the_results": {"notes": ["Without the coupling, neither edge is a threefold level that lies clear of the other bands, so no split-off energy is given.", "The remaining notes are on the crystal's structure and ground state.", "Its volume ends 8% smaller than in the measured structure from which it began. The calculation leaves out thermal and zero-point expansion."]}, "run_times": {"this_property": ["r²SCAN single point (48 atoms, 20 k-points): 29 s on 4 vCPUs (Intel Xeon).", "r²SCAN single point (48 atoms, 96 k-points): 11 s on 16 vCPUs (AMD EPYC).", "r²SCAN single point with band energies, 3 runs (48 atoms, 20 k-points): from 7 s (bands at 21 k-points) to 13 s (bands at 10 k-points) on 16 vCPUs, summing to 33 s.", "r²SCAN+SOC single point with band energies (48 atoms, 20 k-points, with a search for the band edges over many further k-points): 15 s on 16 vCPUs (AMD EPYC).", "Together these used 18 vCPU-minutes."]}}